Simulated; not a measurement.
{"formula": "SrPdSnGe2", "space_group": "I4mm", "property": "Bader charges", "method": {"name": "r²SCAN, with Bader's analysis of the density", "program": "our DFT code", "known_error": "In our tests on over 100 crystals, our DFT code's and VASP's mean charges of an element differed by 0.01 e in the median, and by about 0.3 e at most, in perchlorates, where our DFT code's match a calculation with all the electrons."}, "notes": ["A Bader charge is not an oxidation state: in a salt it's usually smaller, and in an alloy it also counts how the atoms share the space.", "Our own script averages the atoms' charges, and gives any maximum of the density on a bond between two like atoms of a non-metal or metalloid to those atoms.", "Electrons between the atoms, as in an electride, count as an atom's unless the density has a maximum there.", "The values leave out spin–orbit coupling."], "values": {"mean_charges_e": {"Sr": 1.42, "Pd": -0.77, "Sn": -0.15, "Ge": -0.25}, "mean_basin_volumes_Å3": {"Sr": 19.6, "Pd": 22.6, "Sn": 26.9, "Ge": 22.1}}, "structure": {"cell": {"a": 4.649, "c": 10.48}, "sites": [["Sr", "2a", 0, 0, 0], ["Pd", "2a", 0, 0, 0.3496], ["Sn", "2a", 0, 0, 0.6025], ["Ge", "4b", 0, 0.5, 0.2554]], "relaxed_in": "r²SCAN", "starting_structure": "a calculated one from the Open Quantum Materials Database"}, "ground_state": {"method": "r²SCAN", "program": "our DFT code", "energy_above_hull_meV_per_atom": 31, "magnetic_order": "none"}, "run_times": {"this_property": ["Our DFT code, r²SCAN single point with Bader charges (5 atoms, 864 k-points): 20 s on 4 vCPUs (AMD EPYC)."]}}